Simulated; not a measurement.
{"formula": "(C4H8N10)Cl2·2H2O", "space_group": "P-1", "property": "band gap", "method": {"name": "HSE06, without phonons or spin–orbit coupling, but for the values that name the coupling", "program": "dft", "known_error": ""}, "notes": ["HSE06's band edges were sought on its k-mesh, at points where the ground state's bands lie at or near their edges, and where its own levels pointed to a narrower gap. So a place that symmetry doesn't fix is usually taken from those bands, and is only rough.", "Coordinates of k are in the reciprocal axes of the conventional cell."], "values": {"band_gap_eV": 3.37, "gap_type": "indirect", "valence_top_at": "near k = (0.04, 0.26, −0.1)", "conduction_bottom_at": "zone-boundary point k = (0, 0.5, −0.5)", "least_direct_gap_eV": 3.44, "least_direct_gap_at": "near k = (0.05, 0.3, −0.18)", "band_gap_with_spin_orbit_eV": 3.37}, "structure": {"cell": {"a": 5.118, "b": 7.293, "c": 8.325, "alpha": 108.86, "beta": 97.51, "gamma": 93.68}, "sites": [["C", "2i", 0.0184, 0.3233, 0.1395], ["C", "2i", 0.3216, 0.5633, 0.3098], ["H", "2i", 0.0332, 0.9114, 0.3181], ["H", "2i", 0.2016, 0.3057, 0.9209], ["H", "2i", 0.2403, 0.8885, 0.0434], ["H", "2i", 0.2702, 0.1018, 0.6801], ["H", "2i", 0.3107, 0.8252, 0.8316], ["H", "2i", 0.4225, 0.677, 0.4249], ["O", "2i", 0.1252, 0.1818, 0.707], ["N", "2i", 0.0511, 0.5596, 0.5714], ["N", "2i", 0.0923, 0.448, 0.3051], ["N", "2i", 0.1877, 0.8092, 0.915], ["N", "2i", 0.2004, 0.3685, 0.0532], ["N", "2i", 0.3874, 0.5173, 0.1585], ["Cl", "2i", 0.3981, 0.0706, 0.3018]], "relaxed_in": "r²SCAN+rVV10", "starting_structure": "a measured one from the Crystallography Open Database"}, "ground_state": {"method": "r²SCAN+rVV10", "program": "dft", "energy_above_hull_meV_per_atom": 252, "band_gap_eV": 2.42, "magnetic_order": "none"}, "notes_on_the_results": {"notes": ["Spin–orbit coupling doesn't change the gap in r²SCAN on this structure, and so is taken not to change HSE06's."]}, "run_times": {"this_property": ["HSE06 single point with band energies (30 atoms, 45 k-points, bands at 9 k-points): 24 s on 16 vCPUs (AMD EPYC).", "r²SCAN single point, 2 runs (30 atoms): 5 s (45 k-points) and 11 s (140 k-points) on 16 vCPUs (AMD EPYC).", "r²SCAN single point with band energies, 2 runs (30 atoms, 45 k-points): 9 s (bands at 45 k-points) and 10 s (bands at 149 k-points) on 16 vCPUs (AMD EPYC).", "r²SCAN+SOC single point with band energies (30 atoms, 45 k-points, with a search for the band edges over many further k-points): 22 s on 16 vCPUs (AMD EPYC).", "Together these used 22 vCPU-minutes.", "Of these, the runs added for a study of the band edges with spin–orbit coupling (methods run: r²SCAN, r²SCAN+SOC) used 15 vCPU-minutes.", "A calculation may also rest on runs that weren't added for it."]}}